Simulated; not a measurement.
{"formula": "RbTl2PaTe4", "space_group": "P2/m", "property": "orbital make-up of the electronic states", "method": {"name": "r²SCAN+rVV10, with Löwdin's projections of the states", "program": "our DFT code", "known_error": "In our tests on 61 crystals, our DFT code and VASP agreed within 0.05 eV on a centre and 1 point on a share nine times in ten, but another choice of orbitals often changes a share by 10 to 60% of itself, and typically moves a centre by 0.1 eV, or by 0.3 for an early metal's d and 0.7 for a metal's p."}, "notes": ["Our DFT code projects the states on free atoms' orbitals, made orthogonal by Löwdin's method, and our own script averages over energy, so counts and shares are approximate.", "A shell's centre is the mean energy of the middle 80% of its filled states, over all its element's atoms, and its marks are the means around their 10% and 90% points. Its count includes its share of the bonds, so a formally empty shell has one too.", "In reality the 5f states of Pa are much changed by spin–orbit coupling and by correlation, which are left out, so their figures are only a rough guide.", "The shares of the highest filled and the lowest empty state are means over any states that are degenerate with them. Those within 0.3 eV can differ, since a flatter band nearby can outweigh that state.", "The rest of the states lies in shells that aren't named, such as most elements' outer s, or in no orbital, as between the atoms. Most metals' empty p shells aren't projected on, so their neighbours' counts and shares take in part of that weight.", "The d shell of Pa is wide enough to take in part of the neighbours' states, so its weight in the filled states can be too high.", "These states are calculated without spin–orbit coupling, which would split Rb 4p, Te 5p and Tl 6p, and could mix or swap the make-up of the band edges.", "The remaining notes are on the crystal's structure and ground state.", "Few compounds of Pa have been made, so a missing competing phase is likelier than usual.", "The ground state's two gaps alone don't show whether spin–orbit coupling has inverted the bands.", "With spin–orbit coupling a gap in r²SCAN+rVV10 is usually too narrow, unless the bands are inverted, so it needn't be nearer the real one than the gap without."], "caution": "The crystal's structure or ground state is in some doubt; see the notes after the results.", "structure": {"cell": {"a": 8.249, "b": 4.57, "c": 8.447, "beta": 107.63}, "sites": [["Rb", "1a", 0, 0, 0], ["Tl", "1e", 0.5, 0.5, 0], ["Tl", "1g", 0.5, 0, 0.5], ["Pa", "1f", 0, 0.5, 0.5], ["Te", "2m", 0.2185, 0, 0.7054], ["Te", "2n", 0.2293, 0.5, 0.2951]], "relaxed_in": "r²SCAN+rVV10", "starting_structure": "a calculated one from the Alexandria database"}, "values": {"filled_shells": {"Rb 4p": {"electrons_per_atom": 6.0, "centre_eV": -11.08, "lower_mark_eV": -11.4, "upper_mark_eV": -10.3}, "Tl 6s": {"electrons_per_atom": 1.9, "centre_eV": -5.14, "lower_mark_eV": -6.2, "upper_mark_eV": -1.0}, "Tl 6p": {"electrons_per_atom": 1.1, "centre_eV": null, "lower_mark_eV": null, "upper_mark_eV": -1.3}, "Pa 6d": {"electrons_per_atom": 2.9, "centre_eV": null, "lower_mark_eV": null, "upper_mark_eV": -1.1}, "Pa 5f": {"electrons_per_atom": 1.7, "centre_eV": -1.25, "lower_mark_eV": -2.5, "upper_mark_eV": -0.4}, "Te 5s": {"electrons_per_atom": 1.7, "centre_eV": -10.55, "lower_mark_eV": -11.4, "upper_mark_eV": -9.0}, "Te 5p": {"electrons_per_atom": 4.4, "centre_eV": -2.0, "lower_mark_eV": -3.8, "upper_mark_eV": -0.8}}, "shares_within_0.3_eV_of_the_valence_band_top_percent": {"Te 5p": 43, "Pa 5f": 26, "Tl 6s": 21, "Pa 6d": 5, "Tl 6p": 1, "Te 5s": 1, "the rest": 2}, "shares_within_0.3_eV_of_the_conduction_band_bottom_percent": {"Pa 5f": 92, "Pa 6d": 3, "Tl 6p": 2, "Te 5p": 2, "the rest": 1}, "shares_of_the_highest_filled_state_percent": {"Pa 5f": 43, "Te 5p": 35, "Tl 6s": 20, "Te 5s": 1, "the rest": 1}, "shares_of_the_lowest_empty_state_percent": {"Pa 5f": 94, "Tl 6p": 5, "the rest": 1}}, "ground_state": {"method": "r²SCAN+rVV10", "program": "our DFT code", "energy_above_hull_meV_per_atom": 50, "magnetic_order": "none"}, "notes_on_the_results": {"notes": ["Part of Tl 6p lies far down, among the s bands, which pull its lower mark down to −10.7 eV, and can pull its centre too, which comes out at −3.62 eV, so neither is given as a value.", "Part of Pa 6d lies far down, among the s bands, which pull its lower mark down to −10.5 eV, and can pull its centre too, which comes out at −3.33 eV, so neither is given as a value.", "Energies are from the valence-band top, and states are counted down to −12 eV, or −17 for Rb 4p, Tl 6s, Tl 6p, Pa 6d, Te 5s and Te 5p. A shell may have gaps between its marks, so its centre is a mean and needn't be a level. Weight in a distant band can pull a mark far out, and the centre too.", "The highest energy at which Rb 4p holds most of the states is −10.99 eV, with no empty range between that and the next filled states.", "The remaining notes are on the crystal's structure and ground state.", "In r²SCAN+rVV10, a gap as narrow as this crystal's is often half the real one, or less."]}, "run_times": {"this_property": ["Our DFT code, r²SCAN+rVV10 single point with density of states (8 atoms, 112 k-points, 588-point k-mesh for the density of states): 50 s on 16 vCPUs (Intel Xeon)."]}}